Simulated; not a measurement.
{"formula": "Zr3In", "space_group": "Pm-3m", "property": "relaxed structure and formation energy", "method": {"name": "r²SCAN", "program": "dft", "known_error": "On alloys and other crystals with few anions or none in our tests, it missed measured formation enthalpies by 0.05 eV per atom and volumes by 1.5% on average."}, "notes": ["A learned potential took the relaxation's first steps, and DFT finished it. No distortion of lower symmetry was looked for, except any that an order of spins or orbitals brings, so the crystal may be unstable against one.", "The hull is built from a list of measured and predicted phases of these elements, in the same method. Most of those were relaxed by a learned potential and then loosely by DFT, which in a few left the potential's cell as it was.", "In our tests the cohesive energies of 22 transition metals missed by 0.4 eV per atom on average, and a compound carries its elements' errors in proportion.", "The states at the Fermi level are averaged over about 0.1 eV.", "The formation energy is relative to ω-Zr (lower in r²SCAN than its usual form) and tetragonal In."], "structure": {"cell": {"a": 4.465}, "sites": [["Zr", "3c", 0, 0.5, 0.5], ["In", "1a", 0, 0, 0]], "relaxed_in": "r²SCAN", "before_relaxation": {"source": "a measured one from the Crystallography Open Database", "space_group": "Pm-3m", "cell": {"a": 4.46}, "sites": [["Zr", "3c", 0, 0.5, 0.5], ["In", "1a", 0, 0, 0]]}}, "values": {"formation_energy_eV_per_atom": -0.298, "energy_above_hull_meV_per_atom": 0, "cohesive_energy_eV_per_atom": 5.17, "band_gap_eV": 0.0, "states_at_fermi_level_per_eV_per_atom": 0.7, "unenhanced_sommerfeld_coefficient_mJ_per_K2_per_mol_of_atoms": 1.66, "density_g_per_cm3": 7.25, "volume_Å3_per_atom": 22.26, "magnetic_order": "none", "dimensions_of_bonding": 3, "is_polar": false, "nearest_neighbours_Å": {"Zr–In": 3.16, "Zr–Zr": 3.16}, "neighbours": {"Zr": "8 Zr at 3.16 Å and 4 In at 3.16 Å [cuboctahedron]", "In": "12 Zr at 3.16 Å [cuboctahedron]"}, "lowest_mixture_of_other_formulas": [{"formula": "Zr2In", "space_group": "P6_3/mmc", "share_of_atoms": 0.75, "formation_energy_eV_per_atom": -0.34, "structure_is_by_analogy": true}, {"formula": "Zr", "share_of_atoms": 0.25}], "energy_above_that_mixture_meV_per_atom": -43}, "measured": ["Measured at an unlisted temperature: a = 4.460 Å (Schubert et al., Naturwissenschaften 49, 57, 1962; COD 1539279). The relaxed volume is 0.3% larger.", "Measured: volume 22.18 Å³/atom (diffraction)."], "notes_on_the_results": {"notes": ["Learned potentials relaxed some other structures of this formula and put them higher, and DFT didn't calculate them, so one may still be lower. The nearest are in space groups I4/mmm and P6_3/mmc, and are estimated to lie about 15 and 35 meV per atom higher.", "The relaxed crystal is itself among the listed phases, one from the Materials Project, and the Materials Project or the COD lists a sample in its space group.", "No lower state came from starting with parallel or opposed spins."]}, "run_times": {"relaxation_and_ground_state": ["r²SCAN single point, 14 runs: from 1 s (4 atoms, 500 k-points, light settings) to 23 s (8 atoms, 216 k-points, spin-polarised, light settings) on 4 vCPUs (AMD EPYC), summing to 2.6 min.", "r²SCAN relaxation, 2 runs (4 atoms, 4 steps): 5 s (500 k-points) and 15 s (2,916 k-points) on 4 vCPUs (AMD EPYC).", "r²SCAN single point with band energies (4 atoms, 500 k-points, bands at 118 k-points): 3 s on 4 vCPUs (AMD EPYC).", "Together these used 12 vCPU-minutes."]}}